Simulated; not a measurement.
{"formula": "BaPdGe", "space_group": "P2_13", "property": "band gap", "method": {"name": "HSE06, without phonons or spin–orbit coupling", "program": "dft", "known_error": "In our tests HSE06 closed several narrow gaps, of up to 0.3 eV, and an optical one of 0.75 eV. A zero can also be false where the real crystal has a lower symmetry."}, "caution": "The crystal's structure or ground state is in some doubt; see the notes after the results.", "structure": {"cell": {"a": 6.806}, "sites": [["Ba", "4a", 0.1126, 0.1126, 0.1126], ["Pd", "4a", 0.8424, 0.8424, 0.8424], ["Ge", "4a", 0.409, 0.409, 0.409]], "relaxed_in": "r²SCAN", "starting_structure": "a calculated one, made by putting other elements into a structure from the Materials Project or the Crystallography Open Database and relaxing it with the learned potential PET-OMat"}, "values": {"band_gap_eV": 0.0}, "ground_state": {"method": "r²SCAN", "program": "dft", "energy_above_hull_meV_per_atom": 0, "band_gap_eV": 0.0, "magnetic_order": "none"}, "notes_on_the_results": {"notes": ["The remaining notes are on the crystal's structure and ground state.", "Learned potentials relaxed some other structures of this formula and put them higher, and DFT didn't calculate them, so one may still be lower."]}, "run_times": {"this_property": ["HSE06 single point with band energies (12 atoms, 54 k-points, bands at 2 k-points): 41 s on 16 vCPUs (AMD EPYC)."]}}